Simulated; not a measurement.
{"material": "TaC on CdTe(110)", "family": "semiconductors under one contact", "design": {"semiconductor": "CdTe", "face": "(110)", "contact": "TaC"}, "name": "TaC on CdTe(110)", "semiconductor": "CdTe", "semiconductor_face": "(110)", "contact": "TaC", "contact_structure": "rock salt", "contact_space_group": "Fm-3m", "spin": "none, so any magnetic order is left out", "terminating_element": null, "segregated_element": null, "method": "Periodic cells of alternating semiconductor and contact, each with two interfaces and its own orientation of the contact, which takes the strain. The learned potential PET-MAD chose each cell's endings and arrangement. Our DFT code then relaxed all but the semiconductor's middle in r²SCAN (PAW, 480 eV). A barrier joins r²SCAN's Fermi level to the bulk's HSE06 band edges through the electrostatic potential in that middle, with spin–orbit coupling in the valence edge. It and the interface energy are means of the cell's two interfaces. The interface energy is against the bulk semiconductor and the strained contact, whose strain energy is the learned potential's, at the chemical potentials given, and against the pure element for any added atoms. A relaxation has settled once its forces are under 0.12 eV/Å and the next step promises under 0.03 eV, or once they are under 0.35 eV/Å and two steps have gained under 0.03 eV.", "check_against_measurements": {"summary": "The calculated electron barriers were compared with 84 published values, for cleanly laid metals and a few silicides on 16 semiconductors, and their difference between two semiconductors under one contact was 0.42 eV off (root mean square), or 0.38 eV without two partly finished cases. Diamond, SiC, GaN and ZnO were then set aside, as their barriers had been 0.6 to 1.2 eV off in separate checks of changing the contact, and on the other eleven it was 0.30 eV off, against 0.58 eV for predicting none, with barriers that were 0.16 eV too low on average, and nearly 0.4 eV on ZnS, ZnTe and CdTe. The difference between two contacts on one III–V crystal was worse than predicting none, and so was that between two nitrides or other such compounds on Si or Ge. On Ge, counting a later comparison, six of the seven contacts that were calculated under 0.35 eV measure 0.49 to 0.60. The ordered alloys, InAs, GaSb, AlSb, AlP, BP, BAs, BeTe, CdSe, the polar faces of CdS, compound contacts on any of these but Si and Ge, hole barriers, interface energies and the effect of changing the face are unchecked.", "properties": {"electron barrier": {"bar": "missed, with an error in a change of 0.42 eV, against a bar of 0.40 and 1.50 for predicting no change, once two partly finished cases are counted", "least_change_taken_as_resolved": "0.45 eV"}}, "failed": {"a barrier's change between two contacts on one III–V crystal": "an error in a change of 0.22 eV, against a bar of 0.40 and 0.17 for predicting no change", "a barrier's change between two nitrides or other such compounds on Si or Ge": "an error in a change of 0.36 eV, against a bar of 0.40 and 0.26 for predicting no change"}}, "notes": ["every interface is clean and at 0 K; the search lets the outer 3 to 4 Å of each crystal mix, which for a reactive metal can take up most or all of the contact, as that may be only 11 Å thick", "the search is short and can miss the lowest arrangement, and the barriers have no image lowering or band bending", "the k-mesh is shifted to leave out the zone's centre, so states at a band's very edge aren't sampled; a negative barrier means that the Fermi level lies in the band, and its size is rough", "VASP supplied the band edges' small steps from the k-mesh to the true extrema, and the spin–orbit shift"], "caution": "Some of these results are doubtful; see the notes after them.", "electron_barrier_eV": -0.21, "hole_barrier_eV": 1.45, "hse06_band_gap_eV": 1.24, "interface_energy_J_per_m2": 1.27, "values_are": "means over the cells", "cells_without_a_result": 0, "barrier_standard_error_eV": 0.19, "barrier_standard_error_is": "from these cells' scatter", "chemical_potentials_against_the_elements_eV": {"Cd": -0.57, "Te": -0.57, "Ta": -0.74, "C": -0.74}, "cells": [{"contact_face": "(100)", "contact_strains_percent": [4.0, -2.0], "area_angstrom2": 60.9, "formula": "C32Cd20Ta36Te23", "electron_barrier_eV": 0.17, "hole_barrier_eV": 1.08, "interface_energy_J_per_m2": 1.39, "rough_electron_barriers_at_the_semiconductors_upper_and_lower_faces_from_the_field_in_its_middle_eV": [0.37, -0.04], "k_mesh": [4, 4, 1], "largest_force_eV_per_angstrom": 0.066, "relaxation_settled": true, "thickest_mixed_layer_angstrom": 0.0, "contact_atoms": 68, "contact_atoms_over_3.6_angstrom_from_the_semiconductors": 50, "structure_from_the_learned_potential": {"lattice_angstrom": [[0.0, 6.561, 0.0], [-9.278, 0.0, 0.0], [-1.659, 0.948, 39.147]], "species": ["C", "C", "C", "C", "C", "Ta", "C", "Ta", "Ta", "Ta", "Ta", "Ta", "Ta", "Ta", "Ta", "Ta", "Ta", "Ta", "C", "C", "C", "C", "Te", "Te", "Cd", "Te", "Te", "Cd", "Cd", "Te", "Te", "Cd", "Cd", "Te", "Te", "Cd", "Cd", "Te", "Te", "Cd", "Cd", "Te", "Te", "Cd", "Cd", "Te", "Te", "Cd", "Cd", "Te", "Te", "Cd", "Cd", "Te", "Te", "Cd", "Cd", "Cd", "Cd", "Te", "Te", "Te", "Cd", "Te", "Te", "C", "C", "C", "C", "Ta", "Ta", "Ta", "Ta", "Ta", "Ta", "Ta", "Ta", "Ta", "Ta", "Ta", "Ta", "C", "C", "C", "C", "C", "C", "C", "C", "C", "C", "C", "C", "Ta", "Ta", "Ta", "Ta", "Ta", "Ta", "C", "C", "C", "C", "C", "C", "Ta", "Ta", "Ta", "Ta", "Ta", "Ta"], "cartesian_positions_angstrom": [[-8.447, 0.745, -15.864], [-5.349, 0.744, -15.859], [-5.351, 4.026, -15.838], [-8.448, 4.024, -15.838], [-2.261, 0.758, -15.775], [-6.894, 2.402, -15.966], [-2.26, 4.015, -15.758], [-0.751, 5.657, -15.923], [-3.77, 5.654, -15.921], [-6.897, 5.645, -15.9], [-0.724, 2.395, -15.874], [-3.801, 2.398, -15.872], [-8.384, 0.785, -13.794], [-5.413, 0.784, -13.79], [-8.372, 3.957, -13.751], [-5.43, 3.966, -13.74], [-2.26, 0.882, -13.677], [-2.264, 3.895, -13.649], [-6.901, 2.328, -13.664], [-6.902, 5.701, -13.648], [-0.721, 2.378, -13.555], [-3.8, 2.376, -13.554], [-0.505, 5.649, -11.909], [-4.011, 5.651, -11.906], [-6.816, 3.577, -11.119], [-2.315, 1.977, -9.526], [-6.952, 1.518, -9.205], [-0.225, 0.21, -9.026], [-4.403, 0.221, -9.009], [-4.615, 4.903, -6.963], [-0.011, 4.908, -6.964], [-2.308, 3.209, -6.988], [-6.952, 3.279, -6.944], [-2.32, 1.64, -4.639], [-6.959, 1.64, -4.639], [0.0, 0.0, -4.639], [-4.639, 0.0, -4.639], [0.0, 4.92, -2.32], [-4.639, 4.92, -2.32], [-6.959, 3.28, -2.32], [-2.32, 3.28, -2.32], [-6.959, 1.64, 0.0], [-2.32, 1.64, 0.0], [-4.639, 0.0, 0.0], [0.0, 0.0, 0.0], [-4.639, 4.92, 2.32], [0.0, 4.92, 2.32], [-2.32, 3.28, 2.32], [-6.959, 3.28, 2.32], [-2.32, 1.64, 4.639], [-6.959, 1.64, 4.639], [0.0, 0.0, 4.639], [-4.639, 0.0, 4.639], [-0.012, 4.963, 6.989], [-4.596, 4.832, 6.891], [-7.002, 3.326, 6.954], [-2.225, 3.189, 7.005], [-4.557, 0.357, 8.692], [-0.15, 0.039, 9.3], [-6.961, 1.673, 9.276], [-2.349, 1.786, 9.422], [-8.241, 5.373, 11.62], [-6.74, 2.984, 11.739], [-3.98, 4.95, 12.622], [-0.835, 1.736, 12.734], [-7.003, 1.662, 14.325], [-3.902, 1.684, 14.374], [-0.864, 4.975, 14.384], [-6.943, 4.975, 14.434], [-8.497, -0.071, 14.398], [-8.512, 3.466, 14.452], [-5.479, 3.224, 14.514], [-5.477, 0.141, 14.528], [-2.394, 3.364, 14.541], [-2.375, 0.054, 14.55], [-0.843, 4.985, 16.638], [-3.884, 1.7, 16.648], [-7.094, 1.688, 16.642], [-6.974, 4.979, 16.664], [-0.797, 1.687, 16.701], [-3.93, 4.965, 16.739], [-8.559, 3.36, 16.559], [-8.559, 0.025, 16.57], [-5.464, 0.082, 16.612], [-5.477, 3.302, 16.608], [-2.365, 3.333, 16.617], [-2.373, 0.057, 16.626], [-7.006, 4.975, 18.87], [-3.922, 4.97, 18.892], [-0.829, 4.975, 18.865], [-7.018, 1.69, 18.848], [-3.919, 1.695, 18.886], [-0.824, 1.691, 18.844], [-5.47, 0.062, 18.832], [-2.375, 0.052, 18.834], [-8.551, 0.042, 18.801], [-5.473, 3.321, 18.821], [-2.373, 3.333, 18.817], [-8.549, 3.343, 18.794], [-5.471, 3.329, 21.059], [-2.368, 3.332, 21.059], [-8.559, 3.332, 21.007], [-5.462, 0.055, 21.078], [-2.377, 0.052, 21.08], [-8.558, 0.051, 21.033], [-3.92, 4.956, 21.133], [-0.823, 4.974, 21.1], [-7.013, 4.973, 21.095], [-3.918, 1.71, 21.14], [-0.822, 1.689, 21.082], [-7.015, 1.69, 21.092]]}, "structure_relaxed_in_r2scan": {"lattice_angstrom": [[0.0, 6.561, 0.0], [-9.278, 0.0, 0.0], [-1.661, 0.987, 39.163]], "species": ["C", "C", "C", "C", "C", "Ta", "C", "Ta", "Ta", "Ta", "Ta", "Ta", "Ta", "Ta", "Ta", "Ta", "Ta", "Ta", "C", "C", "C", "C", "Te", "Te", "Cd", "Te", "Te", "Cd", "Cd", "Te", "Te", "Cd", "Cd", "Te", "Te", "Cd", "Cd", "Te", "Te", "Cd", "Cd", "Te", "Te", "Cd", "Cd", "Te", "Te", "Cd", "Cd", "Te", "Te", "Cd", "Cd", "Te", "Te", "Cd", "Cd", "Cd", "Cd", "Te", "Te", "Te", "Cd", "Te", "Te", "C", "C", "C", "C", "Ta", "Ta", "Ta", "Ta", "Ta", "Ta", "Ta", "Ta", "Ta", "Ta", "Ta", "Ta", "C", "C", "C", "C", "C", "C", "C", "C", "C", "C", "C", "C", "Ta", "Ta", "Ta", "Ta", "Ta", "Ta", "C", "C", "C", "C", "C", "C", "Ta", "Ta", "Ta", "Ta", "Ta", "Ta"], "cartesian_positions_angstrom": [[-8.444, 0.688, -15.849], [-5.357, 0.688, -15.839], [-5.357, 3.968, -15.844], [-8.444, 3.965, -15.845], [-2.264, 0.693, -15.768], [-6.9, 2.343, -15.941], [-2.263, 3.955, -15.777], [-0.734, 5.589, -15.849], [-3.788, 5.595, -15.859], [-6.899, 5.599, -15.857], [-0.722, 2.332, -15.874], [-3.808, 2.338, -15.875], [-8.4, 0.724, -13.76], [-5.395, 0.735, -13.762], [-8.4, 3.907, -13.747], [-5.416, 3.916, -13.745], [-2.257, 0.83, -13.664], [-2.266, 3.847, -13.668], [-6.907, 2.269, -13.635], [-6.905, 5.651, -13.666], [-0.737, 2.331, -13.572], [-3.786, 2.329, -13.562], [-0.481, 5.578, -11.857], [-4.037, 5.581, -11.87], [-6.85, 3.49, -11.17], [-2.309, 2.003, -9.508], [-6.954, 1.525, -9.18], [-0.231, 0.198, -9.088], [-4.396, 0.213, -9.083], [-4.614, 4.927, -6.971], [-0.011, 4.926, -6.966], [-2.312, 3.227, -6.985], [-6.951, 3.296, -6.948], [-2.32, 1.64, -4.639], [-6.959, 1.64, -4.639], [0.0, 0.0, -4.639], [-4.639, 0.0, -4.639], [0.0, 4.92, -2.32], [-4.639, 4.92, -2.32], [-6.959, 3.28, -2.32], [-2.32, 3.28, -2.32], [-6.959, 1.64, 0.0], [-2.32, 1.64, 0.0], [-4.639, 0.0, 0.0], [0.0, 0.0, 0.0], [-4.639, 4.92, 2.32], [0.0, 4.92, 2.32], [-2.32, 3.28, 2.32], [-6.959, 3.28, 2.32], [-2.32, 1.64, 4.639], [-6.959, 1.64, 4.639], [0.0, 0.0, 4.639], [-4.639, 0.0, 4.639], [-0.02, 4.968, 6.981], [-4.591, 4.854, 6.901], [-6.997, 3.348, 6.958], [-2.233, 3.189, 7.018], [-4.557, 0.375, 8.728], [-0.142, 0.008, 9.347], [-6.961, 1.687, 9.248], [-2.323, 1.786, 9.435], [-8.217, 5.377, 11.616], [-6.608, 3.061, 11.692], [-4.004, 4.925, 12.646], [-0.84, 1.709, 12.769], [-6.98, 1.624, 14.362], [-3.93, 1.654, 14.402], [-0.856, 4.954, 14.426], [-6.994, 4.939, 14.46], [-8.497, -0.084, 14.429], [-8.552, 3.448, 14.469], [-5.51, 3.198, 14.495], [-5.477, 0.097, 14.515], [-2.409, 3.333, 14.568], [-2.363, 0.026, 14.584], [-0.863, 4.953, 16.655], [-3.873, 1.663, 16.666], [-7.025, 1.676, 16.657], [-7.041, 4.954, 16.654], [-0.78, 1.667, 16.695], [-3.969, 4.938, 16.705], [-8.563, 3.321, 16.593], [-8.56, 0.02, 16.604], [-5.476, 0.042, 16.626], [-5.48, 3.29, 16.622], [-2.382, 3.317, 16.635], [-2.379, 0.024, 16.646], [-7.009, 4.953, 18.887], [-3.921, 4.95, 18.882], [-0.826, 4.95, 18.883], [-7.015, 1.668, 18.872], [-3.926, 1.666, 18.899], [-0.836, 1.67, 18.855], [-5.448, 0.031, 18.828], [-2.366, 0.022, 18.829], [-8.548, 0.037, 18.825], [-5.479, 3.305, 18.841], [-2.394, 3.304, 18.836], [-8.58, 3.326, 18.819], [-5.464, 3.315, 21.072], [-2.376, 3.31, 21.078], [-8.561, 3.303, 21.047], [-5.472, 0.033, 21.112], [-2.375, 0.029, 21.119], [-8.559, 0.04, 21.058], [-3.922, 4.957, 21.158], [-0.845, 4.957, 21.121], [-7.008, 4.971, 21.123], [-3.913, 1.672, 21.155], [-0.838, 1.648, 21.114], [-7.008, 1.66, 21.127]]}}, {"contact_face": "(111)", "contact_strains_percent": [1.3, -5.0], "area_angstrom2": 91.3, "formula": "C55Cd39Ta66Te42", "electron_barrier_eV": -0.44, "hole_barrier_eV": 1.69, "interface_energy_J_per_m2": 1.17, "rough_electron_barriers_at_the_semiconductors_upper_and_lower_faces_from_the_field_in_its_middle_eV": [-0.5, -0.38], "k_mesh": [4, 2, 1], "largest_force_eV_per_angstrom": 0.061, "relaxation_settled": true, "thickest_mixed_layer_angstrom": 0.0, "contact_atoms": 121, "contact_atoms_over_3.6_angstrom_from_the_semiconductors": 94, "structure_from_the_learned_potential": {"lattice_angstrom": [[4.639, 6.561, 0.0], [-9.278, 6.561, 0.0], [-0.834, 3.186, 46.242]], "species": ["Ta", "Ta", "Ta", "Ta", "Ta", "Ta", "Ta", "Ta", "Ta", "Ta", "Ta", "C", "C", "C", "C", "C", "C", "C", "C", "C", "C", "C", "Ta", "Ta", "Ta", "Ta", "Ta", "Ta", "Ta", "Ta", "Ta", "Ta", "Ta", "Te", "Te", "Te", "Te", "Cd", "Cd", "Cd", "Te", "Cd", "Te", "Te", "Cd", "Cd", "Te", "Te", "Te", "Cd", "Cd", "Cd", "Te", "Te", "Te", "Cd", "Cd", "Cd", "Te", "Te", "Te", "Cd", "Cd", "Cd", "Te", "Te", "Te", "Cd", "Cd", "Cd", "Te", "Te", "Te", "Cd", "Cd", "Cd", "Te", "Te", "Te", "Cd", "Cd", "Cd", "Te", "Te", "Te", "Cd", "Cd", "Cd", "Te", "Te", "Te", "Cd", "Cd", "Cd", "Cd", "Cd", "Te", "Cd", "Te", "Te", "Cd", "Cd", "Te", "Te", "Te", "Cd", "Cd", "Cd", "Cd", "Te", "Te", "Te", "Te", "Te", "Ta", "Ta", "Ta", "Ta", "Ta", "Ta", "Ta", "Ta", "Ta", "Ta", "Ta", "C", "C", "C", "C", "C", "C", "C", "C", "C", "C", "C", "Ta", "Ta", "Ta", "Ta", "Ta", "Ta", "Ta", "Ta", "Ta", "Ta", "Ta", "C", "C", "C", "C", "C", "C", "C", "C", "C", "C", "C", "Ta", "Ta", "Ta", "Ta", "Ta", "Ta", "Ta", "Ta", "Ta", "Ta", "Ta", "C", "C", "C", "C", "C", "C", "C", "C", "C", "C", "C", "Ta", "Ta", "Ta", "Ta", "Ta", "Ta", "Ta", "Ta", "Ta", "Ta", "Ta", "C", "C", "C", "C", "C", "C", "C", "C", "C", "C", "C"], "cartesian_positions_angstrom": [[-1.7, 3.271, -19.104], [-5.515, 10.402, -19.102], [-2.127, 6.257, -19.1], [3.337, 6.855, -19.097], [-4.679, 4.458, -19.09], [-7.606, 5.644, -19.089], [0.823, 5.047, -19.087], [-2.548, 9.223, -19.081], [1.25, 2.063, -19.074], [0.385, 8.034, -19.067], [-5.068, 7.465, -19.06], [-5.835, 5.875, -17.804], [2.215, 8.244, -17.791], [2.62, 5.237, -17.787], [0.122, 3.417, -17.781], [-2.854, 4.638, -17.787], [-8.75, 7.027, -17.774], [-3.699, 10.595, -17.766], [-0.314, 6.433, -17.764], [-6.244, 8.801, -17.763], [-3.266, 7.647, -17.746], [-0.734, 9.411, -17.749], [-4.855, 11.982, -16.652], [-4.008, 6.011, -16.649], [-1.024, 4.822, -16.638], [-1.866, 10.807, -16.607], [1.502, 6.635, -16.581], [-3.553, 3.034, -16.567], [1.911, 3.632, -16.56], [-0.645, 1.835, -16.542], [-1.509, 7.798, -16.523], [-4.45, 9.027, -16.491], [-6.97, 7.21, -16.476], [-2.294, 5.882, -14.426], [-2.534, 9.353, -14.348], [-6.286, 8.947, -14.261], [2.184, 8.29, -14.264], [0.895, 5.078, -14.208], [-5.616, 5.682, -14.176], [-8.806, 6.639, -14.116], [-4.636, 11.805, -11.648], [-2.404, 3.327, -11.615], [-4.735, 4.966, -11.576], [0.059, 4.774, -11.559], [-6.777, 9.968, -11.363], [-2.453, 10.031, -11.336], [-2.355, 1.689, -9.32], [-2.336, 8.161, -9.301], [-6.883, 8.231, -9.215], [0.028, 6.569, -9.289], [-4.639, 6.536, -9.182], [0.01, 0.148, -9.194], [-4.649, 4.877, -6.94], [-4.62, 11.511, -6.996], [-0.01, 4.934, -6.99], [-2.334, 9.815, -6.938], [-6.946, 9.903, -6.874], [-2.314, 3.28, -6.921], [-2.32, 8.201, -4.639], [-6.959, 8.201, -4.639], [-2.32, 1.64, -4.639], [-4.639, 6.561, -4.639], [-9.278, 6.561, -4.639], [0.0, 6.561, -4.639], [-4.639, 4.92, -2.32], [-4.639, 11.481, -2.32], [0.0, 4.92, -2.32], [-2.32, 9.841, -2.32], [-6.959, 9.841, -2.32], [-2.32, 3.28, -2.32], [-2.32, 8.201, 0.0], [-6.959, 8.201, 0.0], [-2.32, 1.64, 0.0], [-4.639, 6.561, 0.0], [-9.278, 6.561, 0.0], [0.0, 6.561, 0.0], [-4.639, 4.92, 2.32], [-4.639, 11.481, 2.32], [0.0, 4.92, 2.32], [-2.32, 9.841, 2.32], [-6.959, 9.841, 2.32], [-2.32, 3.28, 2.32], [-2.32, 8.201, 4.639], [-6.959, 8.201, 4.639], [-2.32, 1.64, 4.639], [-4.639, 6.561, 4.639], [-9.278, 6.561, 4.639], [0.0, 6.561, 4.639], [-4.644, 4.893, 6.964], [-4.626, 11.485, 6.973], [0.024, 4.976, 7.02], [-2.323, 9.818, 6.938], [-6.952, 9.888, 6.863], [-2.284, 3.33, 6.891], [-0.032, 0.13, 9.154], [0.053, 6.705, 9.266], [-6.886, 8.132, 9.149], [-4.594, 6.47, 9.289], [-2.361, 8.182, 9.318], [-2.288, 1.771, 9.314], [2.391, 3.616, 10.958], [-2.454, 9.997, 11.423], [-4.666, 11.737, 11.584], [-4.62, 4.772, 11.594], [0.131, 5.082, 11.641], [-2.12, 3.371, 11.638], [-5.313, 12.106, 14.339], [-5.022, 5.079, 14.348], [1.024, 5.159, 14.355], [-6.862, 7.598, 14.479], [-0.829, 2.464, 14.483], [0.376, 8.437, 14.498], [-2.34, 6.35, 14.513], [-3.034, 9.778, 14.522], [0.356, 0.858, 16.608], [-0.943, 9.808, 16.632], [-0.49, 6.819, 16.673], [-3.416, 8.018, 16.711], [-2.584, 2.055, 16.729], [-6.419, 9.204, 16.763], [2.467, 5.605, 16.783], [-0.075, 3.827, 16.803], [-3.06, 5.041, 16.816], [-3.918, 11.01, 16.822], [-6.006, 6.232, 16.835], [-1.648, 8.19, 17.898], [1.313, 7.003, 17.928], [-3.777, 3.389, 17.929], [-1.228, 5.214, 17.945], [-4.611, 9.385, 17.948], [-2.088, 11.167, 17.953], [-4.18, 6.406, 17.958], [-0.775, 2.213, 17.962], [-7.156, 7.623, 17.971], [1.733, 4.03, 17.978], [-5.029, 12.41, 17.981], [0.132, 8.368, 19.224], [-2.782, 9.56, 19.254], [-4.906, 4.771, 19.252], [1.001, 2.422, 19.263], [3.114, 7.205, 19.264], [0.576, 5.419, 19.266], [-2.358, 6.596, 19.263], [-1.952, 3.601, 19.265], [-5.296, 7.782, 19.27], [-7.856, 6.01, 19.273], [-5.733, 10.772, 19.288], [-3.935, 10.94, 20.577], [0.273, 0.808, 20.588], [-2.695, 1.998, 20.572], [-0.994, 9.74, 20.575], [-6.469, 9.155, 20.579], [-0.154, 3.791, 20.576], [-3.102, 4.976, 20.567], [-6.047, 6.165, 20.574], [2.382, 5.577, 20.579], [-0.575, 6.768, 20.583], [-3.52, 7.957, 20.579], [-7.197, 7.544, 21.919], [1.651, 3.963, 21.914], [-1.302, 5.154, 21.916], [-4.251, 6.343, 21.909], [-5.094, 12.314, 21.918], [1.231, 6.947, 21.908], [-1.724, 8.134, 21.91], [-4.67, 9.33, 21.92], [-0.878, 2.176, 21.918], [-3.831, 3.364, 21.908], [-2.141, 11.119, 21.91], [-7.937, 5.925, 23.208], [0.918, 2.347, 23.209], [-2.04, 3.539, 23.21], [-4.986, 4.733, 23.207], [-5.829, 10.695, 23.21], [0.495, 5.329, 23.21], [-2.46, 6.521, 23.211], [-5.404, 7.713, 23.21], [3.024, 7.118, 23.208], [0.072, 8.31, 23.207], [-2.877, 9.505, 23.212], [-6.562, 9.081, 24.508], [2.292, 5.499, 24.505], [-0.662, 6.693, 24.506], [-3.615, 7.89, 24.507], [0.182, 0.733, 24.506], [-2.771, 1.922, 24.503], [-1.077, 9.679, 24.504], [-4.035, 10.874, 24.51], [-0.242, 3.71, 24.501], [-3.194, 4.907, 24.505], [-6.141, 6.099, 24.504], [-7.299, 7.467, 25.839], [1.568, 3.884, 25.844], [-1.386, 5.08, 25.84], [-4.346, 6.277, 25.848], [-5.181, 12.244, 25.84], [1.137, 6.866, 25.84], [-1.812, 8.072, 25.837], [-4.766, 9.262, 25.849], [-0.976, 2.1, 25.846], [-3.924, 3.294, 25.846], [-2.229, 11.049, 25.841]]}, "structure_relaxed_in_r2scan": {"lattice_angstrom": [[4.639, 6.561, 0.0], [-9.278, 6.561, 0.0], [-0.735, 3.241, 46.219]], "species": ["Ta", "Ta", "Ta", "Ta", "Ta", "Ta", "Ta", "Ta", "Ta", "Ta", "Ta", "C", "C", "C", "C", "C", "C", "C", "C", "C", "C", "C", "Ta", "Ta", "Ta", "Ta", "Ta", "Ta", "Ta", "Ta", "Ta", "Ta", "Ta", "Te", "Te", "Te", "Te", "Cd", "Cd", "Cd", "Te", "Cd", "Te", "Te", "Cd", "Cd", "Te", "Te", "Te", "Cd", "Cd", "Cd", "Te", "Te", "Te", "Cd", "Cd", "Cd", "Te", "Te", "Te", "Cd", "Cd", "Cd", "Te", "Te", "Te", "Cd", "Cd", "Cd", "Te", "Te", "Te", "Cd", "Cd", "Cd", "Te", "Te", "Te", "Cd", "Cd", "Cd", "Te", "Te", "Te", "Cd", "Cd", "Cd", "Te", "Te", "Te", "Cd", "Cd", "Cd", "Cd", "Cd", "Te", "Cd", "Te", "Te", "Cd", "Cd", "Te", "Te", "Te", "Cd", "Cd", "Cd", "Cd", "Te", "Te", "Te", "Te", "Te", "Ta", "Ta", "Ta", "Ta", "Ta", "Ta", "Ta", "Ta", "Ta", "Ta", "Ta", "C", "C", "C", "C", "C", "C", "C", "C", "C", "C", "C", "Ta", "Ta", "Ta", "Ta", "Ta", "Ta", "Ta", "Ta", "Ta", "Ta", "Ta", "C", "C", "C", "C", "C", "C", "C", "C", "C", "C", "C", "Ta", "Ta", "Ta", "Ta", "Ta", "Ta", "Ta", "Ta", "Ta", "Ta", "Ta", "C", "C", "C", "C", "C", "C", "C", "C", "C", "C", "C", "Ta", "Ta", "Ta", "Ta", "Ta", "Ta", "Ta", "Ta", "Ta", "Ta", "Ta", "C", "C", "C", "C", "C", "C", "C", "C", "C", "C", "C"], "cartesian_positions_angstrom": [[-1.731, 3.279, -19.078], [-5.536, 10.429, -19.065], [-2.148, 6.252, -19.089], [3.324, 6.857, -19.079], [-4.681, 4.466, -19.075], [-7.634, 5.648, -19.075], [0.81, 5.056, -19.066], [-2.578, 9.233, -19.071], [1.202, 2.064, -19.062], [0.364, 8.042, -19.066], [-5.099, 7.466, -19.04], [-5.839, 5.862, -17.778], [2.194, 8.241, -17.791], [2.596, 5.251, -17.772], [0.088, 3.443, -17.766], [-2.873, 4.645, -17.781], [-8.77, 7.044, -17.755], [-3.723, 10.619, -17.757], [-0.332, 6.444, -17.754], [-6.263, 8.818, -17.756], [-3.297, 7.649, -17.742], [-0.758, 9.432, -17.763], [-4.875, 12.019, -16.632], [-3.995, 6.013, -16.61], [-1.064, 4.85, -16.603], [-1.906, 10.804, -16.588], [1.496, 6.646, -16.578], [-3.566, 3.023, -16.587], [1.891, 3.649, -16.561], [-0.67, 1.862, -16.55], [-1.518, 7.827, -16.555], [-4.44, 9.054, -16.504], [-6.963, 7.217, -16.513], [-2.275, 5.978, -14.375], [-2.545, 9.352, -14.33], [-6.374, 8.914, -14.234], [2.126, 8.346, -14.262], [0.789, 4.988, -14.246], [-5.519, 5.609, -14.204], [-8.763, 6.677, -14.157], [-4.586, 11.797, -11.66], [-2.385, 3.232, -11.732], [-4.7, 4.916, -11.553], [0.07, 4.728, -11.527], [-6.735, 9.954, -11.425], [-2.426, 9.981, -11.406], [-2.331, 1.678, -9.313], [-2.309, 8.129, -9.301], [-6.864, 8.217, -9.22], [0.067, 6.531, -9.324], [-4.626, 6.504, -9.224], [0.02, 0.113, -9.237], [-4.639, 4.88, -6.92], [-4.601, 11.509, -6.974], [0.001, 4.93, -6.964], [-2.321, 9.8, -6.99], [-6.934, 9.891, -6.925], [-2.307, 3.268, -6.968], [-2.32, 8.201, -4.639], [-6.959, 8.201, -4.639], [-2.32, 1.64, -4.639], [-4.639, 6.561, -4.639], [-9.278, 6.561, -4.639], [0.0, 6.561, -4.639], [-4.639, 4.92, -2.32], [-4.639, 11.481, -2.32], [0.0, 4.92, -2.32], [-2.32, 9.841, -2.32], [-6.959, 9.841, -2.32], [-2.32, 3.28, -2.32], [-2.32, 8.201, 0.0], [-6.959, 8.201, 0.0], [-2.32, 1.64, 0.0], [-4.639, 6.561, 0.0], [-9.278, 6.561, 0.0], [0.0, 6.561, 0.0], [-4.639, 4.92, 2.32], [-4.639, 11.481, 2.32], [0.0, 4.92, 2.32], [-2.32, 9.841, 2.32], [-6.959, 9.841, 2.32], [-2.32, 3.28, 2.32], [-2.32, 8.201, 4.639], [-6.959, 8.201, 4.639], [-2.32, 1.64, 4.639], [-4.639, 6.561, 4.639], [-9.278, 6.561, 4.639], [0.0, 6.561, 4.639], [-4.663, 4.891, 6.95], [-4.641, 11.472, 6.95], [0.0, 4.961, 6.992], [-2.336, 9.795, 6.993], [-6.975, 9.866, 6.916], [-2.312, 3.297, 6.958], [-0.112, 0.09, 9.181], [0.053, 6.638, 9.309], [-6.954, 8.104, 9.161], [-4.642, 6.452, 9.318], [-2.372, 8.133, 9.316], [-2.336, 1.769, 9.356], [2.303, 3.587, 11.0], [-2.476, 9.948, 11.467], [-4.715, 11.654, 11.548], [-4.666, 4.752, 11.582], [0.022, 4.995, 11.625], [-2.238, 3.201, 11.892], [-5.321, 12.149, 14.337], [-5.066, 5.07, 14.369], [1.054, 5.149, 14.334], [-6.892, 7.576, 14.468], [-0.856, 2.423, 14.475], [0.372, 8.444, 14.5], [-2.34, 6.308, 14.496], [-3.094, 9.72, 14.494], [0.34, 0.83, 16.669], [-0.978, 9.783, 16.675], [-0.53, 6.81, 16.701], [-3.433, 7.991, 16.725], [-2.631, 2.05, 16.711], [-6.434, 9.168, 16.752], [2.459, 5.573, 16.766], [-0.091, 3.803, 16.774], [-3.076, 5.042, 16.792], [-3.922, 10.977, 16.795], [-6.011, 6.234, 16.818], [-1.675, 8.18, 17.928], [1.31, 6.986, 17.913], [-3.786, 3.402, 17.933], [-1.242, 5.189, 17.936], [-4.619, 9.371, 17.95], [-2.102, 11.167, 17.946], [-4.193, 6.386, 17.965], [-0.794, 2.21, 17.951], [-7.162, 7.612, 17.969], [1.709, 4.0, 17.946], [-5.03, 12.38, 17.974], [0.133, 8.36, 19.213], [-2.807, 9.569, 19.255], [-4.932, 4.775, 19.247], [1.009, 2.416, 19.254], [3.111, 7.19, 19.242], [0.56, 5.395, 19.23], [-2.384, 6.574, 19.254], [-1.955, 3.598, 19.256], [-5.315, 7.775, 19.253], [-7.866, 5.994, 19.263], [-5.773, 10.76, 19.262], [-3.943, 10.937, 20.575], [0.269, 0.806, 20.574], [-2.687, 1.996, 20.56], [-0.986, 9.742, 20.569], [-6.474, 9.153, 20.584], [-0.149, 3.793, 20.568], [-3.1, 4.981, 20.571], [-6.051, 6.172, 20.58], [2.384, 5.579, 20.565], [-0.569, 6.77, 20.572], [-3.514, 7.959, 20.578], [-7.191, 7.564, 21.933], [1.667, 3.982, 21.931], [-1.284, 5.164, 21.928], [-4.236, 6.361, 21.929], [-5.072, 12.323, 21.93], [1.246, 6.958, 21.916], [-1.698, 8.156, 21.925], [-4.663, 9.346, 21.925], [-0.861, 2.195, 21.929], [-3.813, 3.379, 21.923], [-2.13, 11.131, 21.941], [-7.907, 5.952, 23.2], [0.947, 2.373, 23.202], [-2.005, 3.564, 23.197], [-4.956, 4.756, 23.2], [-5.805, 10.726, 23.203], [0.525, 5.361, 23.207], [-2.428, 6.549, 23.195], [-5.377, 7.74, 23.198], [3.054, 7.142, 23.196], [0.101, 8.333, 23.193], [-2.851, 9.529, 23.197], [-6.52, 9.121, 24.468], [2.339, 5.539, 24.475], [-0.626, 6.729, 24.469], [-3.572, 7.928, 24.46], [0.223, 0.766, 24.469], [-2.735, 1.964, 24.456], [-1.038, 9.712, 24.469], [-3.995, 10.904, 24.469], [-0.199, 3.744, 24.459], [-3.148, 4.937, 24.465], [-6.108, 6.133, 24.462], [-7.238, 7.519, 25.822], [1.625, 3.943, 25.828], [-1.33, 5.133, 25.816], [-4.283, 6.323, 25.813], [-5.128, 12.292, 25.821], [1.201, 6.924, 25.825], [-1.753, 8.121, 25.817], [-4.708, 9.309, 25.825], [-0.914, 2.148, 25.819], [-3.864, 3.344, 25.817], [-2.177, 11.101, 25.82]]}}, {"contact_face": "(111)", "contact_strains_percent": [1.3, -5.0], "area_angstrom2": 91.3, "formula": "C55Cd35Ta66Te39", "electron_barrier_eV": -0.35, "hole_barrier_eV": 1.59, "interface_energy_J_per_m2": 1.23, "rough_electron_barriers_at_the_semiconductors_upper_and_lower_faces_from_the_field_in_its_middle_eV": [-0.56, -0.14], "k_mesh": [4, 2, 1], "largest_force_eV_per_angstrom": 0.068, "relaxation_settled": true, "thickest_mixed_layer_angstrom": 0.0, "contact_atoms": 121, "contact_atoms_over_3.6_angstrom_from_the_semiconductors": 95, "structure_from_the_learned_potential": {"lattice_angstrom": [[4.639, 6.561, 0.0], [-9.278, 6.561, 0.0], [2.63, 2.249, 44.031]], "species": ["Ta", "Ta", "Ta", "Ta", "Ta", "Ta", "Ta", "Ta", "Ta", "Ta", "Ta", "C", "C", "C", "C", "C", "C", "C", "C", "C", "C", "C", "Ta", "Ta", "Ta", "Ta", "Ta", "Ta", "Ta", "Ta", "Ta", "Ta", "Ta", "Te", "Te", "Te", "Te", "Cd", "Cd", "Te", "Te", "Te", "Cd", "Cd", "Cd", "Te", "Te", "Te", "Cd", "Cd", "Cd", "Te", "Te", "Te", "Cd", "Cd", "Cd", "Te", "Te", "Te", "Cd", "Cd", "Cd", "Te", "Te", "Te", "Cd", "Cd", "Cd", "Te", "Te", "Te", "Cd", "Cd", "Cd", "Te", "Te", "Te", "Cd", "Cd", "Cd", "Te", "Te", "Te", "Cd", "Cd", "Cd", "Cd", "Cd", "Te", "Cd", "Te", "Te", "Cd", "Cd", "Te", "Te", "Te", "Cd", "Cd", "Cd", "Cd", "Te", "Te", "Te", "Te", "Te", "Ta", "Ta", "Ta", "Ta", "Ta", "Ta", "Ta", "Ta", "Ta", "Ta", "Ta", "C", "C", "C", "C", "C", "C", "C", "C", "C", "C", "C", "Ta", "Ta", "Ta", "Ta", "Ta", "Ta", "Ta", "Ta", "Ta", "Ta", "Ta", "C", "C", "C", "C", "C", "C", "C", "C", "C", "C", "C", "Ta", "Ta", "Ta", "Ta", "Ta", "Ta", "Ta", "Ta", "Ta", "Ta", "Ta", "C", "C", "C", "C", "C", "C", "C", "C", "C", "C", "C", "Ta", "Ta", "Ta", "Ta", "Ta", "Ta", "Ta", "Ta", "Ta", "Ta", "Ta", "C", "C", "C", "C", "C", "C", "C", "C", "C", "C", "C"], "cartesian_positions_angstrom": [[0.334, 6.822, -16.977], [-7.666, 8.016, -16.951], [-0.506, 3.851, -16.946], [-3.855, 11.592, -16.945], [-1.344, 0.86, -16.947], [2.459, 4.443, -16.94], [-3.459, 3.227, -16.944], [-2.62, 6.241, -16.937], [-5.552, 5.645, -16.936], [-4.705, 8.636, -16.931], [-1.789, 9.226, -16.926], [1.164, 3.212, -15.679], [-3.872, 4.977, -15.659], [-1.778, 2.646, -15.656], [2.0, 6.214, -15.645], [-5.962, 7.427, -15.63], [-0.089, 8.588, -15.628], [-3.062, 8.015, -15.615], [-2.194, 11.019, -15.62], [-0.928, 5.624, -15.615], [-5.127, 10.412, -15.613], [-8.94, 6.824, -15.614], [-6.429, 9.185, -14.482], [-1.353, 7.399, -14.456], [1.608, 7.947, -14.46], [0.765, 4.971, -14.455], [-5.167, 3.812, -14.452], [3.708, 5.612, -14.444], [-7.26, 6.222, -14.444], [-0.114, 2.057, -14.434], [-2.21, 4.384, -14.419], [-4.29, 6.752, -14.418], [-3.468, 9.795, -14.369], [-4.815, 8.431, -12.277], [0.246, 6.639, -12.253], [-3.919, 11.813, -12.161], [-3.924, 4.817, -12.142], [-1.666, 2.365, -11.996], [1.335, 2.115, -11.956], [-2.29, 8.492, -9.483], [-2.192, 1.729, -9.277], [-7.055, 8.169, -9.266], [-0.017, 0.002, -8.902], [-4.494, 6.898, -8.988], [-0.039, 6.951, -9.07], [-4.641, 4.936, -6.991], [-4.653, 11.317, -6.856], [0.001, 5.009, -7.036], [-2.261, 9.744, -6.985], [-7.064, 9.83, -6.936], [-2.289, 3.362, -6.887], [-2.32, 8.201, -4.639], [-6.959, 8.201, -4.639], [-2.32, 1.64, -4.639], [-4.639, 6.561, -4.639], [-9.278, 6.561, -4.639], [0.0, 6.561, -4.639], [-4.639, 4.92, -2.32], [-4.639, 11.481, -2.32], [0.0, 4.92, -2.32], [-2.32, 9.841, -2.32], [-6.959, 9.841, -2.32], [-2.32, 3.28, -2.32], [-2.32, 8.201, 0.0], [-6.959, 8.201, 0.0], [-2.32, 1.64, 0.0], [-4.639, 6.561, 0.0], [-9.278, 6.561, 0.0], [0.0, 6.561, 0.0], [-4.639, 4.92, 2.32], [-4.639, 11.481, 2.32], [0.0, 4.92, 2.32], [-2.32, 9.841, 2.32], [-6.959, 9.841, 2.32], [-2.32, 3.28, 2.32], [-2.32, 8.201, 4.639], [-6.959, 8.201, 4.639], [-2.32, 1.64, 4.639], [-4.639, 6.561, 4.639], [-9.278, 6.561, 4.639], [0.0, 6.561, 4.639], [-4.632, 4.946, 6.998], [-4.647, 11.517, 7.012], [0.024, 4.885, 6.938], [-2.323, 9.92, 6.84], [-6.927, 9.826, 6.935], [-2.316, 3.29, 6.919], [0.066, 6.584, 9.149], [-4.71, 6.681, 9.224], [-2.29, 8.126, 9.089], [-9.245, 6.592, 9.319], [-2.289, 1.66, 9.303], [-7.002, 8.298, 9.389], [-2.202, 10.051, 11.017], [-2.279, 3.482, 11.4], [-0.02, 5.135, 11.593], [-4.62, 5.073, 11.599], [-4.572, 11.382, 11.615], [2.23, 3.376, 11.71], [-0.817, 5.886, 14.244], [-5.19, 5.674, 14.301], [-3.734, 11.655, 14.289], [-7.33, 8.279, 14.347], [0.005, 8.954, 14.428], [-3.316, 8.251, 14.469], [-1.415, 2.95, 14.444], [2.389, 6.048, 14.482], [1.798, 8.152, 16.523], [-1.21, 7.588, 16.587], [-7.058, 6.351, 16.623], [0.138, 2.179, 16.632], [-2.002, 4.571, 16.69], [-6.221, 9.311, 16.71], [-4.976, 3.977, 16.712], [-3.308, 9.948, 16.726], [0.957, 5.186, 16.725], [-4.128, 6.929, 16.773], [3.928, 5.732, 16.76], [0.509, 6.941, 17.819], [-1.161, 0.97, 17.837], [-3.288, 3.336, 17.842], [-0.34, 3.928, 17.858], [-1.603, 9.305, 17.878], [-2.44, 6.34, 17.888], [-7.469, 8.098, 17.895], [2.628, 4.535, 17.898], [-4.541, 8.716, 17.915], [-5.42, 5.734, 17.934], [-3.662, 11.718, 17.936], [0.103, 8.662, 19.147], [-1.612, 2.707, 19.149], [-0.76, 5.728, 19.173], [1.337, 3.323, 19.183], [-2.012, 11.062, 19.207], [-8.763, 6.928, 19.203], [2.196, 6.341, 19.195], [-3.7, 5.095, 19.199], [-4.968, 10.497, 19.216], [-5.808, 7.503, 19.225], [-2.843, 8.097, 19.223], [0.068, 2.109, 20.506], [3.87, 5.689, 20.507], [-6.255, 9.265, 20.513], [-2.023, 4.481, 20.492], [1.762, 8.067, 20.503], [0.923, 5.085, 20.493], [-4.132, 6.859, 20.515], [-4.973, 3.874, 20.507], [-1.177, 7.462, 20.51], [-7.091, 6.272, 20.52], [-3.299, 9.85, 20.524], [-3.302, 3.254, 21.833], [0.492, 6.833, 21.839], [-0.355, 3.86, 21.831], [-5.414, 5.645, 21.856], [-1.614, 9.222, 21.844], [-2.458, 6.239, 21.851], [-7.528, 8.039, 21.853], [-3.731, 11.612, 21.852], [-4.573, 8.627, 21.853], [-1.199, 0.878, 21.839], [2.594, 4.457, 21.846], [-1.63, 2.628, 23.139], [2.163, 6.206, 23.141], [1.319, 3.226, 23.141], [-3.737, 5.006, 23.137], [0.057, 8.59, 23.14], [-0.787, 5.608, 23.141], [-5.852, 7.394, 23.139], [-2.054, 10.973, 23.141], [-2.896, 7.99, 23.14], [-8.805, 6.8, 23.139], [-5.008, 10.378, 23.142], [-5.016, 3.781, 24.439], [-1.221, 7.356, 24.437], [-2.069, 4.374, 24.434], [-7.129, 6.167, 24.437], [-3.327, 9.74, 24.436], [-4.172, 6.758, 24.435], [0.044, 1.986, 24.427], [3.836, 5.566, 24.434], [-6.281, 9.141, 24.432], [1.728, 7.952, 24.431], [0.884, 4.971, 24.434], [-3.349, 3.156, 25.775], [0.447, 6.73, 25.776], [-0.388, 3.738, 25.768], [-5.452, 5.544, 25.771], [-1.654, 9.123, 25.775], [-2.502, 6.131, 25.776], [-7.554, 7.921, 25.775], [-3.763, 11.5, 25.773], [-4.601, 8.513, 25.77], [-1.229, 0.76, 25.771], [2.562, 4.34, 25.773]]}, "structure_relaxed_in_r2scan": {"lattice_angstrom": [[4.639, 6.561, 0.0], [-9.278, 6.561, 0.0], [2.691, 2.36, 43.997]], "species": ["Ta", "Ta", "Ta", "Ta", "Ta", "Ta", "Ta", "Ta", "Ta", "Ta", "Ta", "C", "C", "C", "C", "C", "C", "C", "C", "C", "C", "C", "Ta", "Ta", "Ta", "Ta", "Ta", "Ta", "Ta", "Ta", "Ta", "Ta", "Ta", "Te", "Te", "Te", "Te", "Cd", "Cd", "Te", "Te", "Te", "Cd", "Cd", "Cd", "Te", "Te", "Te", "Cd", "Cd", "Cd", "Te", "Te", "Te", "Cd", "Cd", "Cd", "Te", "Te", "Te", "Cd", "Cd", "Cd", "Te", "Te", "Te", "Cd", "Cd", "Cd", "Te", "Te", "Te", "Cd", "Cd", "Cd", "Te", "Te", "Te", "Cd", "Cd", "Cd", "Te", "Te", "Te", "Cd", "Cd", "Cd", "Cd", "Cd", "Te", "Cd", "Te", "Te", "Cd", "Cd", "Te", "Te", "Te", "Cd", "Cd", "Cd", "Cd", "Te", "Te", "Te", "Te", "Te", "Ta", "Ta", "Ta", "Ta", "Ta", "Ta", "Ta", "Ta", "Ta", "Ta", "Ta", "C", "C", "C", "C", "C", "C", "C", "C", "C", "C", "C", "Ta", "Ta", "Ta", "Ta", "Ta", "Ta", "Ta", "Ta", "Ta", "Ta", "Ta", "C", "C", "C", "C", "C", "C", "C", "C", "C", "C", "C", "Ta", "Ta", "Ta", "Ta", "Ta", "Ta", "Ta", "Ta", "Ta", "Ta", "Ta", "C", "C", "C", "C", "C", "C", "C", "C", "C", "C", "C", "Ta", "Ta", "Ta", "Ta", "Ta", "Ta", "Ta", "Ta", "Ta", "Ta", "Ta", "C", "C", "C", "C", "C", "C", "C", "C", "C", "C", "C"], "cartesian_positions_angstrom": [[0.315, 6.811, -16.943], [-7.694, 7.985, -16.921], [-0.519, 3.838, -16.906], [-3.892, 11.581, -16.929], [-1.366, 0.836, -16.909], [2.439, 4.422, -16.905], [-3.478, 3.204, -16.913], [-2.612, 6.208, -16.904], [-5.569, 5.632, -16.914], [-4.737, 8.616, -16.908], [-1.791, 9.204, -16.898], [1.15, 3.193, -15.64], [-3.888, 4.969, -15.612], [-1.799, 2.62, -15.623], [1.986, 6.192, -15.609], [-5.997, 7.391, -15.615], [-0.102, 8.573, -15.596], [-3.068, 7.982, -15.602], [-2.202, 10.987, -15.611], [-0.942, 5.588, -15.58], [-5.146, 10.375, -15.585], [-8.962, 6.788, -15.585], [-6.443, 9.147, -14.456], [-1.352, 7.364, -14.452], [1.573, 7.936, -14.436], [0.745, 4.97, -14.435], [-5.168, 3.801, -14.415], [3.691, 5.577, -14.425], [-7.288, 6.164, -14.429], [-0.131, 2.037, -14.414], [-2.237, 4.366, -14.378], [-4.327, 6.779, -14.387], [-3.488, 9.772, -14.384], [-4.844, 8.458, -12.242], [0.234, 6.658, -12.209], [-3.888, 11.815, -12.137], [-3.905, 4.844, -12.134], [-1.664, 2.259, -11.989], [1.29, 2.423, -11.955], [-2.276, 8.488, -9.472], [-2.197, 1.707, -9.23], [-7.021, 8.215, -9.273], [0.027, 0.041, -8.931], [-4.489, 6.883, -9.064], [-0.03, 6.898, -9.178], [-4.628, 4.952, -6.988], [-4.637, 11.34, -6.852], [0.007, 5.018, -7.024], [-2.252, 9.75, -7.015], [-7.049, 9.839, -6.966], [-2.28, 3.357, -6.925], [-2.32, 8.201, -4.639], [-6.959, 8.201, -4.639], [-2.32, 1.64, -4.639], [-4.639, 6.561, -4.639], [-9.278, 6.561, -4.639], [0.0, 6.561, -4.639], [-4.639, 4.92, -2.32], [-4.639, 11.481, -2.32], [0.0, 4.92, -2.32], [-2.32, 9.841, -2.32], [-6.959, 9.841, -2.32], [-2.32, 3.28, -2.32], [-2.32, 8.201, 0.0], [-6.959, 8.201, 0.0], [-2.32, 1.64, 0.0], [-4.639, 6.561, 0.0], [-9.278, 6.561, 0.0], [0.0, 6.561, 0.0], [-4.639, 4.92, 2.32], [-4.639, 11.481, 2.32], [0.0, 4.92, 2.32], [-2.32, 9.841, 2.32], [-6.959, 9.841, 2.32], [-2.32, 3.28, 2.32], [-2.32, 8.201, 4.639], [-6.959, 8.201, 4.639], [-2.32, 1.64, 4.639], [-4.639, 6.561, 4.639], [-9.278, 6.561, 4.639], [0.0, 6.561, 4.639], [-4.658, 4.927, 6.978], [-4.674, 11.501, 6.995], [-0.002, 4.875, 6.917], [-2.353, 9.887, 6.9], [-6.961, 9.796, 6.988], [-2.34, 3.26, 6.973], [0.03, 6.542, 9.18], [-4.781, 6.623, 9.261], [-2.348, 8.079, 9.106], [-9.269, 6.537, 9.356], [-2.32, 1.619, 9.311], [-7.048, 8.279, 9.405], [-2.311, 9.939, 11.126], [-2.376, 3.367, 11.524], [-0.117, 5.083, 11.57], [-4.725, 4.993, 11.586], [-4.656, 11.327, 11.623], [2.125, 3.31, 11.843], [-0.793, 5.883, 14.278], [-5.21, 5.647, 14.32], [-3.822, 11.611, 14.332], [-7.254, 8.287, 14.33], [0.017, 8.923, 14.415], [-3.315, 8.241, 14.378], [-1.416, 2.965, 14.404], [2.366, 6.058, 14.455], [1.811, 8.136, 16.562], [-1.177, 7.572, 16.632], [-7.054, 6.308, 16.648], [0.134, 2.153, 16.633], [-1.983, 4.525, 16.69], [-6.228, 9.281, 16.718], [-4.968, 3.932, 16.69], [-3.313, 9.888, 16.696], [0.988, 5.146, 16.721], [-4.119, 6.921, 16.722], [3.906, 5.71, 16.74], [0.519, 6.897, 17.842], [-1.145, 0.94, 17.855], [-3.28, 3.338, 17.865], [-0.326, 3.907, 17.869], [-1.598, 9.302, 17.878], [-2.436, 6.312, 17.855], [-7.472, 8.089, 17.889], [2.639, 4.501, 17.899], [-4.536, 8.689, 17.91], [-5.395, 5.716, 17.903], [-3.672, 11.683, 17.903], [0.104, 8.66, 19.151], [-1.594, 2.69, 19.15], [-0.77, 5.69, 19.177], [1.353, 3.314, 19.176], [-2.009, 11.055, 19.177], [-8.736, 6.897, 19.198], [2.21, 6.284, 19.182], [-3.7, 5.098, 19.198], [-4.966, 10.467, 19.203], [-5.794, 7.493, 19.2], [-2.844, 8.08, 19.194], [0.083, 2.101, 20.508], [3.881, 5.679, 20.506], [-6.24, 9.257, 20.521], [-2.008, 4.476, 20.496], [1.773, 8.066, 20.494], [0.937, 5.081, 20.504], [-4.123, 6.86, 20.509], [-4.968, 3.876, 20.508], [-1.168, 7.466, 20.5], [-7.08, 6.265, 20.505], [-3.281, 9.846, 20.519], [-3.276, 3.284, 21.85], [0.511, 6.85, 21.844], [-0.334, 3.874, 21.85], [-5.405, 5.668, 21.856], [-1.597, 9.238, 21.858], [-2.438, 6.26, 21.862], [-7.51, 8.05, 21.865], [-3.721, 11.629, 21.856], [-4.554, 8.63, 21.865], [-1.191, 0.885, 21.852], [2.625, 4.476, 21.87], [-1.605, 2.65, 23.13], [2.185, 6.232, 23.136], [1.342, 3.256, 23.135], [-3.724, 5.045, 23.128], [0.081, 8.625, 23.126], [-0.765, 5.638, 23.129], [-5.829, 7.426, 23.136], [-2.027, 11.002, 23.134], [-2.868, 8.029, 23.132], [-8.779, 6.834, 23.13], [-4.979, 10.407, 23.14], [-4.982, 3.821, 24.421], [-1.197, 7.395, 24.402], [-2.039, 4.413, 24.396], [-7.093, 6.216, 24.399], [-3.311, 9.796, 24.404], [-4.14, 6.811, 24.403], [0.068, 2.031, 24.405], [3.866, 5.622, 24.41], [-6.257, 9.188, 24.396], [1.75, 7.992, 24.388], [0.908, 5.024, 24.406], [-3.309, 3.221, 25.75], [0.486, 6.803, 25.754], [-0.354, 3.814, 25.748], [-5.413, 5.607, 25.752], [-1.617, 9.188, 25.757], [-2.464, 6.199, 25.756], [-7.521, 7.987, 25.744], [-3.724, 11.567, 25.748], [-4.568, 8.584, 25.748], [-1.197, 0.832, 25.752], [2.594, 4.412, 25.749]]}}], "notes_on_the_results": {"notes": ["in cells 1 and 3 the two interfaces together are rich in the semiconductor's anions, as the search could choose among a face's endings and add atoms; a real contact with fewer to draw on could have another barrier", "the chemical potentials given are in the middle of the range that the two crystals allow; the search could add or remove atoms at those, as if from a reservoir, and the interface energy includes what that gained; had the two crystals been their only source, with pure elements left over, the same cells would give about 2.1 J/m², or less if those elements reacted in turn", "at electron barriers under 0.12 eV the Fermi level is inside r²SCAN's own conduction band, whose electrons may hold the barrier up", "the calculated gap is 0.2 to 0.4 eV narrower than the measured one"]}, "run_times": ["structure search with the learned potential PET-MAD, 5 runs (111 to 202 atoms): 603 to 1,129 s each on 16 vCPUs (AMD EPYC).", "r²SCAN relaxation in our DFT code, 2 runs (111 to 195 atoms): 188 to 970 s each on 16 vCPUs (AMD EPYC, Intel Xeon).", "r²SCAN single point in our DFT code (111 atoms): 498 s on 16 vCPUs (AMD EPYC).", "r²SCAN relaxation in our DFT code (202 atoms): 377 s on 60 vCPUs (AMD EPYC).", "r²SCAN single point in our DFT code, 2 runs (195 to 202 atoms): 148 to 183 s each on 60 vCPUs (AMD EPYC)."]}